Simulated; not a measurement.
{"property": "XPS core-level shifts at a defect", "host": "cubic BN", "formula": "BN", "space_group": "F-43m", "defect": "C on a site of B", "symbol": "C_B(-1)", "charge": -1, "series": ["Core-level shifts of C in cubic BN", "Core-level shifts of the host's atoms around a guest on a site of B in cubic BN"], "method": "Every value is calculated by DFT, and not measured, in the plane-wave PAW program VASP 6.6.1. The cell has 216 sites, on a lattice from r²SCAN in our DFT code, with one mean-value k-point, a cutoff of 410 eV and the PAW files B_GW, C and N. The start is the lowest state of this charge in an earlier search of many sites, shapes and spins, in r²SCAN and HSE06. Its relaxation is in the meta-GGA r²SCAN, as a closed shell. That state's bonds, charges and core levels are used to choose at most three atoms, within 5.5 Å of the defect. On that structure, r²SCAN, the screened hybrid HSE06 and the GGA PBEsol give each one's binding energy as the difference of two total energies (ΔSCF), without and with a whole core hole. Its electron leaves the cell, the valence electrons relax, and the atoms and the other core electrons are held. The hole has no spin, and there is no spin–orbit coupling. Such an energy holds a constant of the PAW file, so only its shift is given, from a reference in the same supercell. Our own code aligns each cell with the perfect one by its far atoms' core levels, and takes out the potential of a charged defect's images, as Kumagai and Oba's point charges (Phys. Rev. B 89, 195205) in the crystal's calculated static permittivity. Bader charges are from critic2, with the smooth valence density summed in the whole density's basins, so they can differ from all-electron ones. The warm-ups start from neutral atoms' density, which in a charged cell draws a harmless warning from VASP's mixer (BRMIX).", "definitions": "A positive shift is to a higher binding energy. It's that between two peaks of one sample, with one Fermi level, in the limit of few defects. A defect that moves the Fermi level also moves all the peaks together, which isn't counted. A charged defect's own potential is counted, with no screening by free carriers or by a nearby defect of the other sign. The initial-state part is from the Kohn–Sham core level in the ground state, and the screening part is the rest, which is negative where the electrons screen the hole better than at the reference. The final state is the one that an SCF with a closed shell reached, and there are no satellites, widths or intensities. Few atoms lie beside a dilute defect, so a shift doesn't show that its peak could be seen. A small v is a vacancy.", "lab_check": "This method missed its lab check, whose mark was a mean miss of 25%. On 36 shifts of a host's atom with one or two known bonds changed, r²SCAN's mean miss was 0.63 eV, or 56% of the measured shifts' mean size (59% in HSE06 and 52% in PBEsol). Of the 34 that were measured at 0.3 eV or more, it gave 33 the right sign and 1 almost no shift, but it gave the smaller shift of Si–H in silicon the wrong sign. All are lines of O, C, Si, Ge or As, so no metal's line was checked, and none was measured at a lone defect in a bulk crystal. They are of the same bond at a surface, at an interface or in a film, where its strain, screening and charge differ. Our shift was too large in 13 of the 14 where our defect was charged (mostly O–H), and too small in 15 of the 22 where it was neutral. On 6 shifts between two forms of a guest, mostly in heavily doped or implanted samples, r²SCAN's mean miss was 2.55 eV (89%), with every sign right. Most of that miss is from two shifts in SiO₂ between forms of opposite charge, which it made about 2.5 times too large.", "known_error": "In our tests in r²SCAN, a cell about twice as large moved 35 shifts at 16 charged defects by a mean 0.02 eV (1.5% of their mean size) and at most 0.08, and 12 shifts at 6 neutral ones by a mean 0.04 eV (6%) and at most 0.15, at a deep defect in silicon. A cutoff of 600 eV with harder PAW files for the light elements moved 20 shifts by a mean 0.01 eV (0.7%). Like atoms' core levels in the perfect cells differ by up to 0.04 eV, and mostly by under 0.01, so a shift of under 0.1 eV means little. Searching 61 defects again, with three times the random moves, found a lower state at 7 of their 183 stable charges (4%).", "notes": ["In our test on one pair of gas molecules, the frozen core of this PAW file for B made the B 1s shift 7% larger than all-electron ΔSCF's in PySCF."], "lines": [{"line": "C 1s", "atom": "C1", "which": "the defect's own C", "neighbours_in_r²SCAN": "3 N at 1.48 to 1.49 Å and 1 B at 1.61 Å", "Bader_charge_in_r²SCAN_e": 0.45, "against": "the line of C_N(-1) in the same crystal", "shift_eV": {"r²SCAN": 5.37, "HSE06": 5.45, "PBEsol": 5.23}, "agreement_between_methods": "The three methods agree on the sign. They span 0.22 eV, or 4% of their mean size.", "parts_in_r²SCAN_eV": {"initial_state": 5.75, "screening": -0.38}, "alignment_and_images_included_in_r²SCAN_eV": 0.05, "reference_sites_in_r²SCAN": [{"neighbours": "4 B at 1.55 Å", "Bader_charge_e": -2.47}]}, {"line": "B 1s", "atom": "B5", "which": "the B whose bonds the defect changes most, or one of several such, which is on or near a site of its own, 1.6 Å from the nearest part of the defect", "neighbours_in_r²SCAN": "3 N at 1.54 Å and 1 C at 1.61 Å", "Bader_charge_in_r²SCAN_e": 2.11, "against": "the line of B in the perfect crystal", "shift_eV": {"r²SCAN": -1.42, "HSE06": -1.38, "PBEsol": -1.39}, "agreement_between_methods": "The three methods agree on the sign. They span 0.04 eV, or 3% of their mean size.", "parts_in_r²SCAN_eV": {"initial_state": -1.08, "screening": -0.34}, "alignment_and_images_included_in_r²SCAN_eV": -0.47, "reference_sites_in_r²SCAN": [{"neighbours": "4 N at 1.56 Å", "Bader_charge_e": 2.19}]}, {"line": "N 1s", "atom": "N2", "which": "the N whose bonds the defect changes most, or one of several such, which is on or near a site of its own, 1.5 Å from the nearest part of the defect", "neighbours_in_r²SCAN": "1 C at 1.48 Å and 3 B at 1.54 Å", "Bader_charge_in_r²SCAN_e": -1.84, "against": "the line of N in the perfect crystal", "shift_eV": {"r²SCAN": -0.2, "HSE06": -0.2, "PBEsol": -0.19}, "agreement_between_methods": "The three methods agree on the sign. They span 0.01 eV, or 5% of their mean size.", "parts_in_r²SCAN_eV": {"initial_state": 0.0, "screening": -0.2}, "alignment_and_images_included_in_r²SCAN_eV": -0.48, "reference_sites_in_r²SCAN": [{"neighbours": "4 B at 1.56 Å", "Bader_charge_e": -2.19}]}], "structure_in_r²SCAN": {"shape": "One C lies 0.66 Å from a 4-fold site of B, with 3 N at 1.48 to 1.49 Å and 1 B at 1.61 Å. Of the host's other atoms, these have drawn apart: B–N from 1.56 to 2.12 Å.", "largest_force_eV_per_Å": 0.02, "triplet_above_the_closed_shell_at_this_structure_and_k_point_eV": 4.13, "nearest_and_most_shifted_atoms": {"columns": "atom, x, y and z (Å from the defect's middle), Bader charge (e), and initial-state shift (eV; B 1s, C 1s and N 1s) from its own site in the perfect crystal, or for one of the defect's own atoms from its reference", "rows": ["C1 0.000 0.000 0.000 +0.45 +5.75", "N2 0.487 -0.487 -1.307 -1.84 +0.00", "N3 0.535 1.256 0.592 -1.84 +0.43", "N4 -1.257 -0.535 0.591 -1.84 +0.43", "B5 1.137 -1.137 -0.073 +2.11 -1.08", "B6 1.456 0.410 1.538 +2.20 -0.40", "B7 -0.410 -1.456 1.538 +2.20 -0.40", "N8 -1.388 1.387 -1.326 -2.19 -2.91", "N9 2.338 -0.474 0.617 -2.22 -0.62", "N10 0.474 -2.338 0.616 -2.22 -0.61", "N11 0.513 -0.514 2.418 -2.20 -0.43", "B12 1.396 0.412 -2.160 +2.20 -0.49", "B13 -0.412 -1.396 -2.160 +2.20 -0.50", "B14 1.398 2.188 -0.352 +2.19 -0.29", "B15 -2.188 -1.398 -0.353 +2.19 -0.29", "B16 -2.188 0.412 1.451 +2.19 -0.24", "B17 -0.445 2.191 -2.133 +2.20 -1.07", "B18 -2.191 0.445 -2.133 +2.20 -1.07", "B19 -2.191 2.191 -0.390 +2.20 -1.08", "N20 2.368 -2.368 -1.284 -2.16 -2.30", "B21 1.440 -3.196 -2.121 +2.20 -0.89", "B22 3.201 -3.201 -0.367 +2.20 -0.91"]}, "references": {"C_N(-1)": "One C lies on a 4-fold site of N, with 4 B at 1.55 Å."}, "primitive_cell_Å": ["1.8049 -1.8049 0.0000", "-1.8049 0.0000 -1.8049", "1.8049 1.8049 0.0000"], "supercell_matrix": [[-3, 0, 3], [-3, 0, -3], [-3, -6, -3]], "nearest_image_Å": 10.8}, "run_times": ["r²SCAN relaxation in VASP, with core levels and a triplet's single point, 2 runs (216 atoms): 318 to 443 s each on 16 vCPUs (AMD EPYC).", "r²SCAN relaxation of the perfect cell in VASP, with core levels (216 atoms): 154 s on 16 vCPUs (AMD EPYC).", "r²SCAN single point in VASP, and its Bader charges in critic2, 3 runs (216 atoms): 117 to 168 s each on 16 vCPUs (AMD EPYC, Intel Xeon).", "r²SCAN single points without a core hole and with each, in VASP, from a semilocal warm-up, 4 runs (216 atoms): 161 to 679 s each on 16 vCPUs (AMD EPYC, Intel Xeon).", "HSE06 single point without a core hole, in VASP, from a semilocal warm-up, 3 runs (216 atoms): 381 to 555 s each on 16 vCPUs (AMD EPYC, Intel Xeon).", "HSE06 single point with a core hole, in VASP, from a semilocal warm-up, 6 runs (216 atoms): 319 to 2,354 s each on 16 vCPUs (AMD EPYC, Intel Xeon).", "PBEsol single points without a core hole and with each, in VASP, from a semilocal warm-up, 4 runs (216 atoms): 101 to 244 s each on 16 vCPUs (AMD EPYC).", "PBEsol single point without a core hole, in VASP, from a semilocal warm-up (216 atoms): 150 s on 16 vCPUs (AMD EPYC)."]}